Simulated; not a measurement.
{"formula": "Ce6OsBr10", "space_group": "P-1", "property": "a calculation that gave no result", "of": {"calculation": "a hybrid functional", "settings": {"hybrid": "HSE06"}}, "method": {"name": "a hybrid functional, for the crystal as relaxed in r²SCAN+U (U = 1 eV on Ce)", "program": "dft"}, "notes": ["The remaining notes are on the crystal's structure and ground state.", "In our tests on UO₂, CeO₂ and CeF₃, the gap in r²SCAN+U was about 1 to 3 eV too narrow (against the measured gaps in Chen and Kaltsoyannis, J. Phys. Chem. C 126, 11426, 2022; Lukens et al., Chemical Science, 2023; and Itoh et al., Journal of Luminescence, 2009).", "r²SCAN+U can choose the wrong magnetic order, or give one to a crystal that really has none."], "caution": "The crystal's structure or ground state is in some doubt; see the notes after the results.", "structure": {"cell": {"a": 7.762, "b": 9.519, "c": 9.509, "alpha": 109.54, "beta": 97.29, "gamma": 106.93}, "sites": [["Ce", "2i", 0.0257, 0.7007, 0.9025], ["Ce", "2i", 0.1272, 0.0485, 0.7581], ["Ce", "2i", 0.3812, 0.1519, 0.1994], ["Os", "1a", 0, 0, 0], ["Br", "2i", 0.0904, 0.3712, 0.8295], ["Br", "2i", 0.1925, 0.7348, 0.6392], ["Br", "2i", 0.2551, 0.0839, 0.4614], ["Br", "2i", 0.3648, 0.4701, 0.2826], ["Br", "2i", 0.45, 0.8251, 0.0782]], "relaxed_in": "r²SCAN+U (U = 1 eV on Ce)", "starting_structure": "a guess, made by putting other elements into another crystal's structure, and relaxing or resizing it with learned potentials"}, "ground_state": {"method": "r²SCAN+U", "program": "dft", "energy_above_hull_meV_per_atom": 0, "magnetic_order": "antiferromagnetic", "kind_of_order_is_decided_in_this_method": false}, "notes_on_the_results": {"notes": ["The electrons did not reach self-consistency.", "The remaining notes are on the crystal's structure and ground state.", "The magnetic order is undecided, since the lowest states are too close to rank with confidence.", "The gap depends on the order: in r²SCAN+U and on the same k-points, another state, with a net moment of 8.0 μB per formula unit, has a gap that is 0.13 eV narrower."]}, "run_times": {"this_calculation": ["HSE06 single point with band energies, with its SCF unconverged, 2 runs (34 atoms, 4 k-points, bands at 6 k-points, spin-polarised): 6.0 to 8.2 min each on 32 vCPUs (Intel Xeon).", "PBEsol+U single point, with its SCF unconverged, 3 runs (34 atoms, 4 k-points, spin-polarised): 12 to 53 min each on 16 vCPUs (Intel Xeon), summing to 80 min.", "HSE06 single point, with its SCF unconverged, 2 runs (34 atoms, 4 k-points, spin-polarised): 8.3 to 12 min each on 32 vCPUs (Intel Xeon).", "Together these used 39 vCPU-hours."]}}